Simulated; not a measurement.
{"formula": "YInTe2", "space_group": "P2/m", "property": "relaxed structure and formation energy", "method": {"name": "r²SCAN+rVV10", "program": "dft"}, "notes": ["A learned potential took the relaxation's first steps, and DFT finished it. No distortion of lower symmetry was looked for, except any that an order of spins or orbitals brings, so the crystal may be unstable against one.", "The values with spin–orbit coupling rest on a further run, with no atom moved. All the others leave it out.", "The hull is built from a list of measured and predicted phases of these elements, in the same method. Most of those were relaxed by a learned potential and then loosely by DFT, which in a few left the potential's cell as it was.", "In our tests the cohesive energies of 22 transition metals missed by 0.4 eV per atom on average, and a compound carries its elements' errors in proportion.", "A label such as Y1 counts that element's sites, in the structure's order.", "The formation energy is relative to hcp Y (ferromagnetic in r²SCAN+rVV10, unlike the real metal; the moments lower that metal by about 40 meV per Y atom), fcc In and trigonal Te.", "Without spin–orbit coupling, a narrow gap in r²SCAN+rVV10 of a compound of Sb, Te, Hg or Tl can be too wide as well as too narrow.", "With spin–orbit coupling a gap in r²SCAN+rVV10 is usually too narrow, so it needn't be nearer the real one than the gap without."], "values": {"formation_energy_eV_per_atom": -1.112, "energy_above_hull_meV_per_atom": 51, "cohesive_energy_eV_per_atom": 4.11, "band_gap_eV": 0.81, "gap_is_direct": false, "least_direct_gap_eV": 1.17, "density_g_per_cm3": 5.54, "volume_Å3_per_atom": 34.39, "magnetic_order": "none", "formation_energy_with_spin_orbit_eV_per_atom": -1.102, "band_gap_with_spin_orbit_eV": 0.71, "least_direct_gap_with_spin_orbit_eV": 1.07, "dimensions_of_bonding": 3, "is_polar": false, "nearest_neighbours_Å": {"Y–Te": 3.08, "In–Te": 3.16}, "neighbours": {"Y1": "6 Te at 3.08 Å [YTe₆ octahedron]", "Y2": "6 Te (4 at 3.08 and 2 at 3.09 Å) [YTe₆ octahedron]", "In": "4 Te (1 at 3.16, 2 at 3.34 and 1 at 3.40 Å) and 1 In at 3.20 Å [InTe₄, with angles of 81, 85, 94 and 139°; 2 more Te at 3.85 Å]", "Te1": "3 Y at 3.08 Å and 2 In at 3.16 and 3.40 Å", "Te2": "3 Y (2 at 3.08 and 1 at 3.09 Å) and 2 In at 3.34 Å"}, "lowest_mixture_of_other_formulas": [{"formula": "Y2Te3", "space_group": "Fddd", "share_of_atoms": 0.625, "formation_energy_eV_per_atom": -1.685, "structure_is_from": "the Materials Project"}, {"formula": "In4Te3", "space_group": "Pnnm", "share_of_atoms": 0.292, "formation_energy_eV_per_atom": -0.377, "structure_is_from": "the Materials Project"}, {"formula": "In", "share_of_atoms": 0.083}], "energy_above_that_mixture_meV_per_atom": 51}, "structure": {"cell": {"a": 7.596, "b": 4.357, "c": 8.617, "beta": 105.24}, "sites": [["Y", "1a", 0, 0, 0], ["Y", "1e", 0.5, 0.5, 0], ["In", "2m", 0.2173, 0, 0.5352], ["Te", "2m", 0.3959, 0, 0.2127], ["Te", "2n", 0.1027, 0.5, 0.7862]], "relaxed_in": "r²SCAN+rVV10", "before_relaxation": {"source": "a calculated one from the Alexandria database", "space_group": "P2/m", "cell": {"a": 7.663, "b": 4.404, "c": 8.695, "beta": 105.13}, "sites": [["Y", "1a", 0, 0, 0], ["Y", "1e", 0.5, 0.5, 0], ["In", "2m", 0.2189, 0, 0.5344], ["Te", "2m", 0.3945, 0, 0.2098], ["Te", "2n", 0.1031, 0.5, 0.7871]]}}, "notes_on_the_results": {"notes": ["Through its 6 Te, Y1 shares edges with 6 Y and 2 In, and corners with 8 In. Through its 6 Te, Y2 shares edges with 6 Y and 4 In, and corners with 4 In. Through its 4 Te, In shares edges with 3 Y and 1 In, and corners with 6 Y and 2 In (In–Te–In 81°).", "Another structure of this formula, one built by analogy with a form of TlYTe₂, in space group R-3m, lies 32 meV per atom below the crystal. That structure has a formation energy of −1.144 eV per atom and 33.3 Å³ per atom, and is listed with 4 atoms in its primitive cell. On its own mesh of k-points, that structure's gap is 0.1 eV in r²SCAN+rVV10 (a full calculation, which looks between those k-points, may find it up to 1 eV narrower, or closed).", "No moments survive from a start with parallel spins.", "The band gap is indirect, from the zone-boundary point k = (0, 0, 0.5) to Γ. The least direct gap lies at the zone-boundary point k = (0, 0, 0.5). Here k is in the reciprocal axes of the conventional cell."], "on_the_method": {"known_error": "On compounds with a large volume per atom in our tests, it missed measured formation enthalpies by 0.06 eV per atom and volumes by 1.7% on average. Its competing phases and elements may have used any of our builds. Put on one zero, their energies agreed within 0.13 meV per atom in nine of ten, but about one magnetic run in fifty ended in another state."}}, "run_times": {"relaxation_and_ground_state": ["The learned potential PET-MAD, first guess at the structure, which DFT may not use (8 atoms): 15 s on 4 vCPUs (AMD EPYC).", "r²SCAN+rVV10 single point, 3 runs (8 atoms): from 8 s (48 k-points) to 18 s (140 k-points) on 4 vCPUs (AMD EPYC), summing to 42 s.", "r²SCAN+rVV10 relaxation (8 atoms, 72 k-points, 5 steps): 10 s on 16 vCPUs (AMD EPYC).", "r²SCAN+rVV10 single point with band energies, 2 runs (8 atoms, 80 k-points): 8 s (bands at 157 k-points) and 8 s (bands at 46 k-points) on 16 vCPUs (AMD EPYC).", "r²SCAN+rVV10+SOC single point with band energies, 2 runs (8 atoms, 48 k-points): 12 s (bands at 13 k-points) and 12 s (with a search for the band edges over many further k-points) on 16 vCPUs (AMD EPYC).", "Together these used 17 vCPU-minutes."]}}